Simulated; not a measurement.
{"property": "adsorption energy", "adsorbate": "TiBr4", "adsorbate_name": "titanium tetrabromide", "adsorbate_formula": "Br4Ti", "surface": "Ir(111), with a quarter layer of O in fcc hollows (2×2)", "series": ["Adsorption of compounds of Ti on Ir(111), with a quarter layer of O in fcc hollows (2×2), changing the ligands"], "definition": "The energy of the slab with one adsorbate, less those of the relaxed clean slab and the free adsorbate, so that a negative one means binding. It has no zero-point, thermal or spin–orbit term.", "method": "Plane-wave PAW DFT, with a dipole correction and Gaussian smearing of 0.2 eV, extrapolated to none. r²SCAN+rVV10 relaxed the slabs at a cutoff of 570 eV with a shifted 2×2 mesh, and their energies are single points with a shifted 3×3 mesh. rev-vdW-DF2 and vdW-DF2 each relaxed the lowest structure and its references again, with no search of its own (so a looser form may be lower in it) and with the slab scaled to its own lattice, at 510 eV (570 for vdW-DF2). The free adsorbate is in a box, at Γ with 0.01 eV of smearing. The DFT code's cutoffs are the middle of a smooth edge, and its single points have its search for lower electronic states. The slab's runs have no spin, and that with the adsorbate was tested for a magnetic state.", "slab": "The slab was cut from the bulk crystal, with 4 atomic layers. The lowest 2 are held at the bulk's places. Its cell has 64 Ir and 4 O, and one adsorbate on one side, which is 0.98 per nm².", "search": "The learned potential PET-MAD with D3 and another learned potential proposed poses from 208 starts and 48 further moves. DFT took a few steps in 13 trials, and went on to relax 5. The search was for the whole molecule, and didn't look for its reactions, whose products may lie much lower. Starts were put in contact, so a barrier may lie between the gas and a structure here.", "known_errors": "This sort of face wasn't checked against measurements. On others r²SCAN+rVV10 mostly bound small adsorbates too strongly, with mean errors of 23% for atoms, radicals and CO on bare metals, 31% for other molecules there and 41% on bare conducting compounds. Against the RPA on its own structures, on Cu, Ru, Mo and TiN, r²SCAN+rVV10 bound molecules more strongly by 0.42 eV on average (44%, in 38 cases), and atoms and radicals by 0.45 eV (12%, in 17). rev-vdW-DF2 did so by 21% and 13%. In 70 random cases, two searches that were at least as thorough as this one differed by over 0.05 eV in five (by up to 1.2 eV, or about 50%), and in a sixth only one of them found a minimum with the molecule whole. So a lower structure is missed in a few per cent or more. In 25 cases, 1.3 to 2 times the area moved the energy by 0.02 eV on average (1%), and 0.19 at most. On ten metallic faces two more held layers moved CO's and O's energies by 0.06 eV on average (2%), and by 0.13 at most. ", "adsorption_energy_eV": {"r²SCAN+rVV10": -3.1, "rev-vdW-DF2": -2.67, "vdW-DF2": -1.6}, "agreement": "The 3 functionals agree on the sign. They span 1.50 eV, or 48% of r²SCAN+rVV10's value.", "lower_product_from_another_start": {"about": "So in r²SCAN+rVV10 the whole adsorbate is at best metastable. The barrier to this wasn't calculated and may be high, and other products may lie lower.", "binding": "It is split into Br3Ti (bonded to the surface's Ir and O) and Br (bonded to the surface's Ir). Within the adsorbate 1 Br–Ti bond opened. Within the slab 2 Ir–O bonds opened.", "energy_from_the_same_zero_eV": {"r²SCAN+rVV10": -3.56, "rev-vdW-DF2": -3.12, "vdW-DF2": null}, "why_null": {"vdW-DF2": "It didn't keep this form in that functional. It is split into Br2Ti (bonded to the surface's Ir and O) and 2 × Br (bonded to the surface's Ir). Within the adsorbate 2 Br–Ti bonds opened. Within the slab 4 Ir–O bonds opened."}}, "in_r²SCAN+rVV10": {"geometry": {"about": "A bond here is a distance within 0.4 Å of the sum of two covalent radii, or 0.3 Å with H.", "binding": "Its Ti is bonded to 1 Ir and 1 O of the surface; 3 of its Br are each bonded to 1 Ir of the surface. Within the slab 2 Ir–O bonds opened.", "bonds_to_the_surface": {"adsorbate Ti (which had bonds to 4 Br) to surface O (which had bonds to 3 Ir)": {"ang": [1.71], "bond_index_ICOBI": [1.45]}, "adsorbate Br (which had bonds to 1 Ti) to surface Ir": {"ang": [2.53], "bond_index_ICOBI": [0.38]}, "adsorbate Br (which had bonds to 1 Ti) to surface Ir (which had 1 O among its neighbours)": {"ang": [2.55, 2.59], "bond_index_ICOBI": [0.37, 0.33]}, "adsorbate Ti (which had bonds to 4 Br) to surface Ir (which had 1 O among its neighbours)": {"ang": [3.24], "bond_index_ICOBI": [0.1]}}, "height_of_its_lowest_Br_over_the_outermost_O_ang": 1.01, "its_most_changed_bonds_free_and_adsorbed_ang": {"Br–Ti": [[2.321, 2.6], [2.32, 2.593], [2.321, 2.575], [2.32, 2.349]]}, "largest_move_in_the_slab_but_for_H_ang": {"O": 2.07}, "shortest_distance_to_its_periodic_images_ang": 6.77}, "parts_of_the_energy_eV": {"straining_the_slab": 2.33, "straining_the_adsorbate": 2.39, "joining_the_two_in_those_shapes": -7.82}, "rVV10's_term_within_the_whole_eV": -0.92, "bader_charges_e": {"net_on_the_adsorbate's_atoms": 0.3, "at_its_closest_bonds_before_and_after": {"surface O (which had bonds to 3 Ir)": [-0.83, -0.92], "surface Ir": [-0.06, 0.04], "adsorbate Br (which had bonds to 1 Ti)": [-0.47, -0.38], "adsorbate Ti (which had bonds to 4 Br)": [1.87, 1.95]}}, "dipole_of_the_free_adsorbate_debye": 0.0, "work_function_clean_and_covered_eV": [5.76, 5.73], "d_band_centre_of_the_clean_site_from_the_fermi_level_eV": {"Ir": -2.27}, "vibrations": {"about": "Harmonic and unscaled. The slab is fixed but for atoms bonded to the adsorbate (unless 6.5 or more times as heavy as their partner), so some modes are partly the slab's. The zero-point change is with all of it fixed. The adsorbed list has only modes with over 12% of their kinetic energy on the adsorbate, so it may lack the Ti–O stretching against the surface, in which mostly the slab's lighter atom moves. Modes against the surface are rough, and those under 100 cm⁻¹ aren't listed.", "free_per_cm": [396, 395, 395, 232], "adsorbed_per_cm": [797, 347, 241, 232, 202, 186, 179, 163, 152, 142, 117, 112, 110, 102], "change_of_zero_point_energy_on_adsorption_eV": 0.02}, "structure": {"about": "In Å, from the slab's nearest atom, with z along the outward normal.", "cell_ang": [[10.844, 0.0, 0.0], [-5.422, 9.391, 0.0], [0.0, 0.0, 29.0]], "adsorbate": ["Ti 1.50 -0.04 0.82", "Br 1.62 -2.62 0.56", "Br 1.16 -0.05 3.14", "Br 4.06 -0.16 0.46", "Br 1.78 2.51 0.57"], "nearest_atoms_of_the_slab": ["O 0.00 0.00 0.00", "Ir 1.77 2.36 -1.95", "Ir 1.76 -2.37 -1.97", "Ir 3.17 0.01 -1.96", "Ir 0.35 0.01 -1.99", "Ir 5.85 0.05 -2.01", "O 4.46 3.95 -0.72", "O -0.94 3.94 -0.73", "Ir 4.47 -2.34 -2.04", "O 7.21 -0.79 -0.73", "Ir 0.44 -4.70 -2.00", "Ir 4.51 2.36 -2.00", "Ir 3.09 -4.68 -1.99", "Ir 3.07 4.75 -1.97", "Ir 0.45 4.75 -1.97", "Ir -0.95 -2.35 -2.05", "Ir -0.99 2.35 -2.00"]}}, "as_the_other_functionals_relaxed_it": {"rev-vdW-DF2": {"lattice_longer_by_percent": 0.6, "bond_from_its_Ti_to_O_ang": 1.72}, "vdW-DF2": {"lattice_longer_by_percent": 4.0, "binding": "Its Ti is bonded to 1 O of the surface; 3 of its Br are each bonded to 1 Ir of the surface. Within the slab 2 Ir–O bonds opened.", "bond_from_its_Ti_to_O_ang": 1.73}}, "orbital_levels_from_the_vacuum_eV": {"about": "An empty level within 1.2 eV of the vacuum is left out.", "r²SCAN+rVV10": {"free_adsorbate": {"highest_filled": -7.85, "lowest_empty": -4.44}}}, "runs_below": "They are those on the slab with its adsorbate, and any that ran out of memory. The references' had like inputs, and are left out with their warnings. The first steps were stopped after six on purpose, which the DFT code can call a failure.", "run_times": ["relaxations with a learned potential, and not DFT (73 atoms): 24 s on one shared H100.", "search for poses with the learned potential PET-MAD-S 1.6.0 and D3 (73 atoms): 1,010 s on 16 vCPUs (AMD EPYC).", "r²SCAN+rVV10 first steps from several poses in the DFT code, 4 runs (73 atoms): 727 to 1,764 s each on 8 vCPUs (AMD EPYC, Intel Xeon).", "r²SCAN+rVV10 relaxation, 4 runs (73 atoms): 126 to 555 s each on 8 vCPUs (AMD EPYC, Intel Xeon).", "r²SCAN+rVV10 forces at displaced structures, for vibrations, in the DFT code (73 atoms): 4,158 s on 8 vCPUs (AMD EPYC).", "r²SCAN+rVV10 single point (73 atoms): 6,962 s on 16 vCPUs (Intel Xeon).", "r²SCAN+rVV10 single point (73 atoms): 568 s on 8 vCPUs (Intel Xeon).", "rev-vdW-DF2 relaxation, 2 runs (73 atoms): 147 to 154 s each on 8 vCPUs (AMD EPYC).", "rev-vdW-DF2 single point, 2 runs (73 atoms): 110 to 285 s each on 8 vCPUs (AMD EPYC, Intel Xeon).", "vdW-DF2 relaxation, 2 runs (73 atoms): 260 to 584 s each on 8 vCPUs (Intel Xeon).", "vdW-DF2 single point, 2 runs (73 atoms): 92 to 103 s each on 16 vCPUs (AMD EPYC, Intel Xeon)."]}